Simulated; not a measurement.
{"property": "capture of carriers at a defect's level", "host": "silicon", "formula": "Si", "space_group": "Fd-3m", "defect": "an interstitial Zn", "symbol": "Zn_i", "level": "(+2/+1)", "series": ["Capture at the levels of Zn_i in silicon", "Capture at the (+2/+1) level of Zn_i in silicon, alone and with a neighbouring defect", "Capture at the (+2/+1) level of interstitials in silicon", "Capture at the (+2/+1) level of interstitial Zn, in several hosts"], "method": "Every value is calculated by DFT, and not measured, in our plane-wave PAW DFT code. Each is under its method's name: the screened hybrid HSE06; DD-r²SCAN, which is r²SCAN with a share of 1/ε∞ = 0.089 of unscreened exact exchange; the middle-range hybrid HISS; or plain r²SCAN, whose gap is too narrow. The cell has 216 sites, on r²SCAN's lattice, with a shifted 2×2×2 k-mesh and smooth cutoffs centred on 300 eV (HSE06 and HISS) and 360 eV (DD-r²SCAN and r²SCAN). Each charge's start came from a search of many sites, shapes and spins in r²SCAN and HSE06. HSE06 relaxed those starts. To find two states that a downhill path joins, one charge's structure is then given the other charge and relaxed. Each method relaxed both states at those spins, and followed each along the line through the minima, with closed shells kept unpolarised. Lower electronic states were searched for at both minima's structures, and not at the other points. The points take a looser SCF tolerance than the default, which moved a test's energy by under 0.2 meV. Where the carrier leaves its orbital on the defect, the difference of the two curves is extended as a straight line. Levels have Kumagai and Oba's correction (Phys. Rev. B 89, 195205), and count from that method's own band edges. Cross-sections follow Alkauskas, Yan and Van de Walle (Phys. Rev. B 90, 075202), on each method's anharmonic curves. All take HSE06's electron–phonon coupling with the bands within 26 meV of the edge, uncorrected for the cell's charge, and a point charge's Sommerfeld factor at HSE06's harmonic mean mass. That analysis is by our own code. There is no spin–orbit coupling, dispersion term, vibrational entropy or narrowing of the gap by vibrations.", "lab_check": {"result": "This kind missed most of the marks that were set before it was compared with measurements. Only its levels passed. The figures are HSE06's, mostly for Si, Ge and GaN, and no gate oxide or silicon nitride was checked.", "levels": "Passed in HSE06 and DD-r²SCAN, and missed in the other two. 55 of 57 were found, and missed by 0.13 eV on average (10% of the gap), and by up to 0.67. DD-r²SCAN's missed by 0.13, HISS's by 0.18 and r²SCAN's by 0.28. Differences within a host missed by 0.14 eV, which is 90% of their mean size, though those over 0.2 eV had the right sign in 93% of pairs. The only three in oxides (Ga₂O₃ and ZnO) were all about 0.4 eV too shallow (34 to 71% of their depth). HSE06's gaps of GaN and AlN are 8% too narrow, and the other hybrids' 5 to 16% too wide. Oxides' gaps may be further off.", "relaxation_energies": "Missed. 20 were too large by 0.17 eV on average (53% of the measured mean), as an offset and not a factor, and the other hybrids' were larger still. In GaN about 0.07 eV of that comes from how the measured ones are defined. Changes within a host were good to 28%, and those over 0.1 eV had the right sign in 96% of pairs. Ten phonon energies were 37% too low, largely as they leave out the ions beyond the cell.", "light": "Missed. All 16 energies were too low, by 0.45 eV on average (17%; DD-r²SCAN's missed by 12% and HISS's by 11%) and by up to 1.3 in ZnO, though changes over 0.2 eV within a host all had the right sign. Ten widths in GaN were within 11% on average, but their order was unreliable.", "cross_sections": "Missed badly. 30 of 44 got a value. The 16 that release under three times their relaxation energy were off by a median factor of 10, and by up to 10⁵. The other 14 were off by a median factor of about 6,000, and by up to 10¹⁰ or more, nearly all too low, as were all 7 at attractive centres.", "barriers": "Missed. The cross-sections' own had a value for only 11, which missed by 0.02 eV on average, or as much as their size. Of the 16 classical barriers on the curves, 8 were under 0.1 eV, and the rest were 0.12 to 2.3 eV. So a high barrier or a small cross-section here doesn't show that the real capture is slow."}, "known_error": "A random sample, of 69 levels of 25 defects, was repeated in HSE06 in a cell about twice as large, at one k-point. In gaps over 2 eV the levels moved by 0.3% of the gap on average, the relaxation energies by 1.5% of their mean and the barriers by 5% of theirs. In narrower gaps those were 1.3%, 7% and 27%, the last mostly in a few cases. Cross-sections typically moved under twofold, but at worst by over 10⁵ (in Ge). By the later, fuller set of those repeats, about one in nine distances between the minima, and one in seven Huang–Rhys factors, moved by 10% or more. Searching 26 crossings in all coordinates changed their barriers by about 20% of their mean, and lowered 5 by over 0.1 eV. In a small cell, VASP's HSE06 repeated 172 sums of the two relaxation energies to 0.3% of their mean in the wider gaps, and to 0.5% in the narrower. In one more it ended in another electronic state, and was 55% higher. A barrier that rests on an extended curve is rough. Searching 47 defects again, with three times the random moves, found a state that was over 0.1 eV lower at 5 of their 154 stable charges (3%), all in oxides.", "definitions": "Q is the mass-weighted distance along the straight line from the higher charge's minimum (x = 0) to the lower's (x = 1). A charge's relaxation energy is its energy at the other's structure above its own minimum. Its phonon energy is from the cell's curvature along Q about that minimum, and its Huang–Rhys factor counts the phonons in its relaxation. A barrier on the curves is the least classical energy at which the two states meet, with the carrier at its band's edge. Tunnelling or a crossing off the line can make a real activation energy far lower, and a repulsive centre's field adds to it. Marcus's is (released − λ)²/4λ, for the mean relaxation energy λ, where the two are within twofold. A capture is inverted if it releases more than the final charge's relaxation energy. Light's energies are vertical ones, between the level and that band's edge. They're given where they lie in the gap and both charges keep the carrier on the defect, and don't show that it glows. A width is at half height, for a Gaussian. It takes one vibration along the line for all those in the cell, and so is narrower than they would give wherever soft and stiff ones both take part. A cross-section is for direct capture by many phonons alone, into one final structure, and is the coefficient over √(3kT/m), with the density-of-states mass. It leaves out capture through excited or hydrogen-like states, other vibrations, Auger capture and light, so a real one can be far larger. The carrier is taken to be in its band, though many oxides trap holes by themselves. A host's atom between the sites, with an empty site beside it, has sometimes just swung aside by about 1 Å, with its bonds whole. A small v is a vacancy.", "band_gap_eV": {"HSE06": 1.14, "DD-r²SCAN": 1.15, "HISS": 1.42, "r²SCAN": 0.77}, "level_above_valence_band_eV": {"HSE06": 0.32, "DD-r²SCAN": 0.26, "HISS": 0.53, "r²SCAN": 0.01}, "distance_between_the_minima_u½Å": {"HSE06": 0.29, "DD-r²SCAN": 0.29, "HISS": 0.28, "r²SCAN": 0.28}, "longest_move_of_an_atom_Å": {"HSE06": 0.01, "DD-r²SCAN": 0.01, "HISS": 0.01, "r²SCAN": 0.01}, "states": [{"charge": 2, "net_spin_μB": 0, "structure_in_HSE06": "One Zn lies between the sites, with 10 Si at 2.47 to 2.77 Å.", "relaxation_energy_eV": {"HSE06": 0.01, "DD-r²SCAN": 0.01, "HISS": 0.01, "r²SCAN": 0.01}, "phonon_energy_meV": {"HSE06": 34, "DD-r²SCAN": 34, "HISS": 35, "r²SCAN": 33}, "Huang_Rhys_factor": {"HSE06": 0.33, "DD-r²SCAN": 0.33, "HISS": 0.32, "r²SCAN": 0.32}}, {"charge": 1, "net_spin_μB": 1, "structure_in_HSE06": "One Zn lies between the sites, with 10 Si at 2.47 to 2.76 Å.", "relaxation_energy_eV": {"HSE06": 0.01, "DD-r²SCAN": 0.01, "HISS": 0.01, "r²SCAN": 0.01}, "phonon_energy_meV": {"HSE06": 33, "DD-r²SCAN": 34, "HISS": 35, "r²SCAN": 33}, "Huang_Rhys_factor": {"HSE06": 0.32, "DD-r²SCAN": 0.33, "HISS": 0.32, "r²SCAN": 0.32}}], "electron_capture": {"reaction": "Zn_i(+2) + e⁻ → Zn_i(+1)", "centre": "attractive", "energy_released_eV": {"HSE06": 0.82, "DD-r²SCAN": 0.89, "HISS": 0.89, "r²SCAN": 0.76}, "barrier_on_the_curves_eV": {"HSE06": "over 2.5", "DD-r²SCAN": "over 2.5", "HISS": "over 2.5", "r²SCAN": "over 2.5"}, "Marcus's_barrier_eV": {"HSE06": "over 2.5", "DD-r²SCAN": "over 2.5", "HISS": "over 2.5", "r²SCAN": "over 2.5"}, "emitted_light_eV": {"HSE06": 0.81, "DD-r²SCAN": 0.88, "HISS": 0.88, "r²SCAN": 0.75}, "its_width_at_0_K_eV": {"HSE06": 0.04, "DD-r²SCAN": 0.05, "HISS": 0.05, "r²SCAN": 0.04}, "absorbed_light_that_frees_the_carrier_eV": {"HSE06": 0.83, "DD-r²SCAN": 0.9, "HISS": 0.9, "r²SCAN": 0.77}, "doubts_on_the_cross_section": "In HSE06 the capture releases over three times its relaxation energy, where one vibration gives far too little, and other routes usually take over. An attractive centre often captures much faster through its hydrogen-like states.", "direct_multiphonon_cross_section_at_300_K_cm²": {"HSE06": "under 1e-24", "DD-r²SCAN": "under 1e-24", "HISS": "under 1e-24", "r²SCAN": "under 1e-24"}, "in_HSE06": {"coupling_eV_per_u½Å": 0.017, "coupling_taken_at": "Zn_i(+1)", "Sommerfeld_factor_at_300_K": 15.0}}, "hole_capture": {"reaction": "Zn_i(+1) + h⁺ → Zn_i(+2)", "centre": "repulsive", "energy_released_eV": {"HSE06": 0.32, "DD-r²SCAN": 0.26, "HISS": 0.53, "r²SCAN": 0.01}, "barrier_on_the_curves_eV": {"HSE06": 1.85, "DD-r²SCAN": 1.22, "HISS": "over 2.5", "r²SCAN": 0.0}, "Marcus's_barrier_eV": {"HSE06": 2.18, "DD-r²SCAN": 1.35, "HISS": "over 2.5", "r²SCAN": 0.0}, "emitted_light_eV": {"HSE06": 0.31, "DD-r²SCAN": 0.24, "HISS": 0.51}, "its_width_at_0_K_eV": {"HSE06": 0.05, "DD-r²SCAN": 0.05, "HISS": 0.05}, "absorbed_light_that_frees_the_carrier_eV": {"HSE06": 0.33, "DD-r²SCAN": 0.27, "HISS": 0.54}, "doubts_on_the_cross_section": "In HSE06 the capture releases over three times its relaxation energy, where one vibration gives far too little, and other routes usually take over. The coupling along the line is very weak, as it is where symmetry forbids it, so other vibrations, or a band just past the edge, may carry the capture.", "direct_multiphonon_cross_section_at_300_K_cm²": {"HSE06": "under 1e-24", "DD-r²SCAN": 1.6e-24, "HISS": "under 1e-24", "r²SCAN": 2.7e-20}, "in_HSE06": {"coupling_eV_per_u½Å": 0.0004, "coupling_taken_at": "Zn_i(+2)", "Sommerfeld_factor_at_300_K": 0.042}}, "agreement_between_methods": {"the_level_lies": {"in the gap's lower half": "HSE06, DD-r²SCAN, HISS and r²SCAN"}, "the_lower_barrier_on_the_curves_is": {"the hole's": "HSE06, DD-r²SCAN and r²SCAN", "neither, within 0.05 eV or both too high": "HISS"}, "the_electron's_capture_is": {"inverted": "HSE06, DD-r²SCAN, HISS and r²SCAN"}, "the_hole's_capture_is": {"inverted": "HSE06, DD-r²SCAN, HISS and r²SCAN"}, "range_of_λ_among_the_hybrids_as_percent_of_its_mean": 2}, "atoms_in_HSE06": {"orbital_that_takes_the_carrier": "By Löwdin's projections at x = 0.5 and one k-point, which can make like atoms differ, it has 25% on Zn1 (mostly s), 5% on Si16 (mostly p), 5% on Si15 (mostly p) and 5% on Si14 (mostly p), and 11% on the half of the atoms that is furthest from the defect.", "bonds_and_near_distances_that_change_most_Å_from_+2_to_+1": ["Si8–Zn1 2.769 → 2.762", "Si7–Zn1 2.768 → 2.761", "Si9–Zn1 2.770 → 2.763", "Si10–Zn1 2.770 → 2.763", "Si5–Zn1 2.768 → 2.762", "Si6–Zn1 2.768 → 2.763"], "columns": "atom | place at x = 0, in Å from the defect's middle | move to x = 1, in Å | moments at x = 0 and 1, in μB", "nearest_atoms": ["Zn1 | 0.00 0.00 0.00 | 0.00 0.00 0.00 | 0.00 0.17", "Si1 | -1.43 1.43 1.43 | 0.00 0.00 0.00 | 0.00 0.03", "Si2 | 1.43 -1.43 1.43 | 0.00 0.00 0.00 | 0.00 0.03", "Si3 | 1.43 1.43 -1.43 | 0.00 0.00 0.00 | 0.00 0.03", "Si4 | -1.43 -1.43 -1.43 | 0.00 0.00 0.00 | 0.00 0.03", "Si5 | 0.00 2.77 0.00 | 0.00 -0.01 0.00 | 0.00 0.02", "Si6 | -2.77 0.00 0.00 | 0.01 0.00 0.00 | 0.00 0.02", "Si7 | 0.00 0.00 2.77 | 0.00 0.00 -0.01 | 0.00 0.02", "Si8 | 2.77 0.00 0.00 | -0.01 0.00 0.00 | 0.00 0.02", "Si9 | 0.00 -2.77 0.00 | 0.00 0.01 0.00 | 0.00 0.02", "Si10 | 0.00 0.00 -2.77 | 0.00 0.00 0.01 | 0.00 0.02", "Si11 | -2.73 2.73 -2.73 | 0.01 -0.01 0.01 | 0.00 0.00", "Si12 | -2.73 -2.73 2.73 | 0.01 0.01 -0.01 | 0.00 0.00", "Si13 | 2.73 -2.73 -2.73 | -0.01 0.01 0.01 | 0.00 0.00", "Si14 | -2.79 2.79 2.79 | 0.00 0.00 0.00 | 0.00 0.04", "Si15 | 2.79 2.79 -2.79 | 0.00 0.00 0.00 | 0.00 0.04", "Si16 | -2.79 -2.79 -2.79 | 0.00 0.00 0.00 | 0.00 0.04"]}, "curves_in_HSE06": {"columns": "x | Q in u½Å | the cell's energy in eV above its own minimum, of Zn_i(+2) | of Zn_i(+1). Brackets mark a point that the curve leaves out, as one charge's electrons are changing their state there or before it, and a dash one that wasn't obtained.", "points": ["-15.28 | -4.37 | 2.600 | 2.905", "-11.22 | -3.21 | 1.400 | 1.635", "-7.35 | -2.10 | 0.600 | 0.763", "-3.55 | -1.02 | 0.140 | 0.226", "0.00 | 0.00 | 0.000 | 0.011", "0.50 | 0.14 | 0.003 | 0.003", "1.00 | 0.29 | 0.011 | 0.000", "4.57 | 1.31 | 0.231 | 0.140", "8.41 | 2.41 | 0.781 | 0.599", "12.34 | 3.53 | 1.677 | 1.399", "16.48 | 4.72 | 2.981 | 2.598"]}, "host_crystal": {"primitive_cell_Å": ["0.0000 2.7221 -2.7221", "-2.7221 -2.7221 0.0000", "0.0000 2.7221 2.7221"], "supercell_matrix": [[-3, -6, -3], [-3, 0, 3], [-3, 0, -3]], "nearest_image_Å": 16.3, "means_over_directions_in_HSE06": {"optical_permittivity": 11.22, "static_permittivity": 11.2}, "masses_of_one_band_and_valley_in_HSE06": {"electron": {"density_of_states": 0.32, "harmonic_mean": 0.26}, "hole": {"density_of_states": 0.57, "harmonic_mean": 0.22}}}, "run_times": ["HSE06 relaxation and search for lower electronic states in our DFT code (217 atoms): 27 s on one H100.", "HSE06 relaxation and search for lower electronic states in our DFT code, 2 runs (217 atoms): 30 to 34 s each on one H200.", "HSE06 in our DFT code: both charges' relaxations, the points of both curves, and the searches for lower electronic states (217 atoms): 197 s on one H200.", "HSE06 relaxation of the perfect supercell, and band edges in the primitive cell, in our DFT code (216 atoms): 23 s on one H200.", "HSE06 electron–phonon couplings with the band edges in our DFT code (217 atoms): 206 s on one H200.", "DD-r²SCAN in our DFT code: both charges' relaxations, the points of both curves, and the searches for lower electronic states (217 atoms): 360 s on one H200.", "DD-r²SCAN relaxation of the perfect supercell, and band edges in the primitive cell, in our DFT code (216 atoms): 19 s on one H200.", "HISS in our DFT code: both charges' relaxations, the points of both curves, and the searches for lower electronic states (217 atoms): 225 s on one H200.", "HISS relaxation of the perfect supercell, and band edges in the primitive cell, in our DFT code (216 atoms): 29 s on one H100.", "r²SCAN in our DFT code: both charges' relaxations, the points of both curves, and the searches for lower electronic states (217 atoms): 1,910 s on 32 vCPUs (AMD EPYC).", "r²SCAN relaxation of the perfect supercell, and band edges in the primitive cell, in our DFT code (216 atoms): 34 s on 32 vCPUs (AMD EPYC)."]}